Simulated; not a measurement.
{"subject": "Diffusion of La along the Σ3 (111)[1-10] symmetric tilt boundary of Cu (fcc)", "series": ["Solutes and the host's own atoms diffusing along the Σ3 (111)[1-10] symmetric tilt boundary of Cu (fcc), in which the moving element changes", "Diffusion of La along grain boundaries of Cu (fcc), in which the boundary changes", "Diffusion of La along the Σ3 (111)[1-10] symmetric tilt boundary of metals, in which the host changes"], "method": "Plane-wave PAW r²SCAN, at a cutoff of 450 eV, with no spin–orbit coupling, zero-point energy, tunnelling or entropy. The periodic cell has 144 sites and one defect, 8.8 Å from its images. Its size is fixed, as are the atoms at its second boundary, 12.4 Å away. The perfect crystal's cell has 108 sites, and meshes that are about as dense. A learned potential proposed the defect's forms and the hops between them, some of several atoms at once, within about 4.5 Å of the boundary. An optimiser of ours then relaxed on r²SCAN's forces the forms that might be lowest, and the forms and saddles of the lowest routes, aiming at 0.03 eV/Å, on 6 k-points and with a Gaussian smearing of 0.25 eV. Those runs had no spin. Hops in which atoms pass from site to site in a ring round the cell were left out. Each relaxed hop was traced from end to end, in steps that move no atom by more than about 1 Å, so a short one may have no points but its ends and its top. No frequencies were calculated. Each energy is a single point on 35 k-points, with a search for lower electronic states, extrapolated from a smearing of 0.15 eV. There the program solves a few k-points and interpolates to the rest, and the search's trials take a coarser mesh. The other methods are such single points on r²SCAN's deciding structures, on 35 k-points, scaled to their own volume of Cu: PBEsol (360 eV, lengths × 0.9964) and RPBE (360 eV, lengths × 1.0269). Lengths, charges and moments are r²SCAN's. A route is a chain of hops that carries La on without end, at least partly along the named direction, and its migration barrier is its highest point over that defect's lowest form. A guest and its vacancy or extra atom travel together, within about half the cell's width, so routes on which they part are left out. Each activation energy counts from the lowest state in its own cell, so where the boundary binds the mover it can have a higher one than the crystal and still carry more. An activation energy adds the cost of forming that defect from the lowest state of La in the same cell, with the host's atoms taken from or given to the perfect crystal.", "known_errors": "In random cases without a gap, a second search, twice as hard and on another potential, changed the easiest direction's value by 0.03 eV on average (2% of the mean value), and by over 0.1 eV in 4 of 32, and the other direction's by 0.02 eV on average (1% of the mean value), and by over 0.1 eV in 3 of 32. In tests, mostly of metals' grain boundaries, a new search in a cell of about twice the area changed the easiest direction's value by 0.15 eV on average (8% of the mean value), and by over 0.1 eV in 7 of 12, and the other direction's by 0.13 eV on average (6% of the mean value), and by over 0.1 eV in 3 of 11. One ordered boundary or interface at 0 K isn't a real one, which is more disordered and has many routes.", "lab_check": "This sort missed its lab check, of activation energies in metals. Differences between guests in one metal were off by 0.41 eV, or 148% of their measured size. Differences between metals' self-diffusion were off by 0.50 eV, or 54% of their measured size. Most guests' measurements are of the triple product, which includes segregation, and were compared with the route's top over the guest in the perfect crystal. The median of three of our higher-energy boundaries stood for a polycrystal. Each was taken in its easiest direction, though a real polycrystal needs the harder ones too.", "clean_boundary": {"method": "r²SCAN", "crystal": "fcc", "sigma": 3, "disorientation_deg": 60.0, "energy_J_m2": 0.024, "excess_volume_A": -0.0, "work_of_separation_J_m2": 3.15, "roomiest_hole_radius_A": 1.79, "roomiest_hole_radius_in_the_bulk_A": 1.79, "repeat_in_coincidence_cells": 1, "found_by": "A search of 3,379 trials on interatomic potentials, ranked by the learned PET-MAD, varied the grains' slide, the boundary's number of atoms and its repeat, at the crystal's composition. r²SCAN relaxed the lowest candidates, and this is the lowest of those that ended soundly, or the simplest that ties with it."}, "doubts": ["Some of these results are doubtful; see the notes after them."], "in_the_perfect_crystal": [{"defect": "La on a site", "searched": {"PET-MAD": {"starts": 5, "forms": 1}, "r²SCAN": {"forms": 1}}, "forms": [{"form": "A", "La": {"neighbours_A": {"Cu": [2.72, 2.72, 2.72, 2.72, 2.72, 2.72, 2.72, 2.72, 2.72, 2.72, 2.72, 2.73]}, "next_atom_beyond_those_A": 3.56, "Voronoi_volume_A3": 14.3, "from_the_nearest_Cu_site_A": 0.0, "Bader_charge_e": 1.11}, "over_the_lowest_form_eV": {"r²SCAN": 0.0}}], "lowest_form_over_the_lowest_state_of_La_here_eV": {"r²SCAN": 0.19, "PBEsol": 0.05, "RPBE": 0.14}}, {"defect": "La in place of Cu, with one Cu vacancy", "searched": {"PET-MAD": {"starts": 20, "forms": 6, "paths": 8}, "r²SCAN": {"forms": 2, "paths": 1}}, "forms": [{"form": "A", "La": {"neighbours_A": {"Cu": [2.58, 2.58, 2.58, 2.58, 2.91, 2.91, 2.91, 2.91]}, "next_atom_beyond_those_A": 3.31, "Voronoi_volume_A3": 17.0, "from_the_nearest_Cu_site_A": 1.26, "Bader_charge_e": 1.3}, "emptiest_Cu_site_before_it_was_emptied": {"neighbours_A": {"Cu": [2.53, 2.53, 2.53, 2.53, 2.53, 2.53, 2.53, 2.53, 2.53, 2.53, 2.53, 2.53]}, "next_atom_beyond_those_A": 3.58, "Voronoi_volume_A3": 11.4}, "nearest_atom_to_that_site_now_A": 1.27, "La_to_that_A": 1.27, "over_the_lowest_form_eV": {"r²SCAN": 0.0}}, {"form": "B", "La": {"neighbours_A": {"Cu": [2.71, 2.71, 2.72, 2.72, 2.72, 2.73, 2.73, 2.74, 2.74, 2.74, 2.75, 2.75]}, "next_atom_beyond_those_A": 3.54, "Voronoi_volume_A3": 14.4, "from_the_nearest_Cu_site_A": 0.04, "Bader_charge_e": 1.12}, "emptiest_Cu_site_before_it_was_emptied": {"neighbours_A": {"Cu": [2.53, 2.53, 2.53, 2.53, 2.53, 2.53, 2.53, 2.53, 2.53, 2.53, 2.53, 2.53]}, "next_atom_beyond_those_A": 3.58, "Voronoi_volume_A3": 11.4}, "nearest_atom_to_that_site_now_A": 2.31, "La_to_that_A": 4.34, "over_the_lowest_form_eV": {"r²SCAN": 1.26}}], "lowest_form_over_the_lowest_state_of_La_here_eV": {"r²SCAN": 0.0, "PBEsol": 0.0, "RPBE": 0.0}, "main_hops": [{"hop": 1, "between_forms": ["A", "B"], "atoms_that_move_A": [["Cu", 2.3], ["La", 1.23]], "La_at_the_top": {"neighbours_A": {"Cu": [2.66, 2.66, 2.68, 2.71, 2.72, 2.74, 2.79, 2.79, 2.8, 2.81, 2.81, 2.86]}, "next_atom_beyond_those_A": 3.36, "Voronoi_volume_A3": 14.7, "Bader_charge_e": 1.16}, "top_over_its_two_ends_eV": {"r²SCAN": [1.33, 0.06]}, "top_over_the_lowest_form_eV": {"r²SCAN": 1.33}}], "lowest_route_in_any_direction": {"hops_in_a_repeat": 4, "repeat_A": 2.53, "highest_hop": 1, "migration_barrier_eV": {"r²SCAN": 1.33, "PBEsol": 1.3, "RPBE": 1.12}}}, {"defect": "La as an interstitial, or on a site beside an interstitial Cu atom", "not_calculated": "The learned potential put this defect's forms, and any routes that it found, over 1 eV above another's."}], "at_the_boundary": [{"defect": "La on a site", "searched": {"PET-MAD": {"starts": 15, "forms": 3}, "r²SCAN": {"forms": 3}}, "forms": [{"form": "A", "La": {"height_A": 2.03, "neighbours_A": {"Cu": [2.68, 2.68, 2.68, 2.68, 2.69, 2.69, 2.73, 2.73, 2.73, 2.75, 2.75, 2.75]}, "next_atom_beyond_those_A": 3.56, "Voronoi_volume_A3": 14.1, "from_the_nearest_Cu_site_A": 0.04, "Bader_charge_e": 1.09}, "over_the_lowest_form_eV": {"r²SCAN": 0.0}}, {"form": "B", "La": {"height_A": 0.0, "neighbours_A": {"Cu": [2.68, 2.69, 2.69, 2.69, 2.69, 2.69, 2.75, 2.75, 2.75, 2.75, 2.75, 2.75]}, "next_atom_beyond_those_A": 3.54, "Voronoi_volume_A3": 14.2, "from_the_nearest_Cu_site_A": 0.02, "Bader_charge_e": 1.11}, "over_the_lowest_form_eV": {"r²SCAN": 0.01}}, {"form": "C", "La": {"height_A": 4.1, "neighbours_A": {"Cu": [2.68, 2.68, 2.68, 2.69, 2.69, 2.69, 2.74, 2.74, 2.74, 2.74, 2.74, 2.74]}, "next_atom_beyond_those_A": 3.56, "Voronoi_volume_A3": 14.1, "from_the_nearest_Cu_site_A": 0.03, "Bader_charge_e": 1.09}, "over_the_lowest_form_eV": {"r²SCAN": 0.07}}]}, {"defect": "La in place of Cu, with one Cu vacancy", "searched": {"PET-MAD": {"starts": 59, "forms": 25, "paths": 97}, "r²SCAN": {"forms": 6, "paths": 4, "further_tops_looked_at": 7}}, "forms": [{"form": "A", "La": {"height_A": 0.0, "neighbours_A": {"Cu": [2.58, 2.59, 2.6, 2.62]}, "next_atom_beyond_those_A": 2.97, "Voronoi_volume_A3": 17.4, "from_the_nearest_Cu_site_A": 1.26, "Bader_charge_e": 1.34}, "emptiest_Cu_site_before_it_was_emptied": {"height_A": 0.0, "neighbours_A": {"Cu": [2.53, 2.53, 2.53, 2.53, 2.53, 2.53, 2.53, 2.53, 2.53, 2.53, 2.53, 2.53]}, "next_atom_beyond_those_A": 3.58, "Voronoi_volume_A3": 11.4}, "nearest_atom_to_that_site_now_A": 1.28, "La_to_that_A": 1.28, "over_the_lowest_form_eV": {"r²SCAN": 0.0}}, {"form": "B", "La": {"height_A": 2.04, "neighbours_A": {"Cu": [2.58, 2.59, 2.59, 2.59]}, "next_atom_beyond_those_A": 2.94, "Voronoi_volume_A3": 17.2, "from_the_nearest_Cu_site_A": 1.25, "Bader_charge_e": 1.32}, "emptiest_Cu_site_before_it_was_emptied": {"height_A": 2.07, "neighbours_A": {"Cu": [2.53, 2.53, 2.53, 2.53, 2.53, 2.53, 2.53, 2.53, 2.53, 2.53, 2.53, 2.53]}, "next_atom_beyond_those_A": 3.57, "Voronoi_volume_A3": 11.4}, "nearest_atom_to_that_site_now_A": 1.28, "La_to_that_A": 1.28, "over_the_lowest_form_eV": {"r²SCAN": 0.01}}, {"form": "C", "La": {"height_A": 1.05, "neighbours_A": {"Cu": [2.58, 2.58, 2.59, 2.59, 2.87, 2.87, 2.9, 2.91]}, "next_atom_beyond_those_A": 3.22, "Voronoi_volume_A3": 16.8, "from_the_nearest_Cu_site_A": 1.23, "Bader_charge_e": 1.28}, "emptiest_Cu_site_before_it_was_emptied": {"height_A": 0.0, "neighbours_A": {"Cu": [2.53, 2.53, 2.53, 2.53, 2.53, 2.53, 2.53, 2.53, 2.53, 2.53, 2.53, 2.53]}, "next_atom_beyond_those_A": 3.58, "Voronoi_volume_A3": 11.4}, "nearest_atom_to_that_site_now_A": 1.3, "La_to_that_A": 1.3, "over_the_lowest_form_eV": {"r²SCAN": 0.05}}, {"form": "D", "La": {"height_A": 2.03, "neighbours_A": {"Cu": [2.67, 2.68, 2.72, 2.72, 2.72, 2.73, 2.73, 2.73, 2.74, 2.74, 2.75, 2.76]}, "next_atom_beyond_those_A": 3.54, "Voronoi_volume_A3": 14.3, "from_the_nearest_Cu_site_A": 0.03, "Bader_charge_e": 1.11}, "emptiest_Cu_site_before_it_was_emptied": {"height_A": 2.07, "neighbours_A": {"Cu": [2.53, 2.53, 2.53, 2.53, 2.53, 2.53, 2.53, 2.53, 2.53, 2.53, 2.53, 2.53]}, "next_atom_beyond_those_A": 3.57, "Voronoi_volume_A3": 11.4}, "nearest_atom_to_that_site_now_A": 2.34, "La_to_that_A": 4.37, "over_the_lowest_form_eV": {"r²SCAN": 1.34}}], "lowest_form_over_the_lowest_state_of_La_here_eV": {"r²SCAN": 0.0, "PBEsol": 0.0, "RPBE": 0.0}, "main_hops": [{"hop": 1, "between_forms": ["D", "B"], "atoms_that_move_A": [["Cu", 2.33], ["La", 1.25]], "La_at_the_top": {"height_A": 2.01, "neighbours_A": {"Cu": [2.61, 2.65, 2.72, 2.73, 2.74, 2.77, 2.77, 2.78, 2.79, 2.79, 2.81, 2.83]}, "next_atom_beyond_those_A": 3.4, "Voronoi_volume_A3": 14.6, "Bader_charge_e": 1.16}, "top_over_its_two_ends_eV": {"r²SCAN": [0.06, 1.38]}, "top_over_the_lowest_form_eV": {"r²SCAN": 1.39}}, {"hop": 2, "between_forms": ["D", "B"], "atoms_that_move_A": [["Cu", 2.33], ["La", 1.27]], "La_at_the_top": {"height_A": 2.06, "neighbours_A": {"Cu": [2.61, 2.67, 2.72, 2.72, 2.72, 2.77, 2.78, 2.78, 2.78, 2.79, 2.81, 2.82]}, "next_atom_beyond_those_A": 3.4, "Voronoi_volume_A3": 14.6, "Bader_charge_e": 1.16}, "top_over_its_two_ends_eV": {"r²SCAN": [0.06, 1.38]}, "top_over_the_lowest_form_eV": {"r²SCAN": 1.4}}], "lowest_route_along_[1-10]": {"hops_in_a_repeat": 4, "repeat_A": {"[1-10]": 1.26, "[11-2]": 2.19}, "highest_hop": 2, "migration_barrier_eV": {"r²SCAN": 1.4, "PBEsol": 1.35, "RPBE": 1.17}}, "lowest_route_along_[11-2]": {"hops_in_a_repeat": 4, "repeat_A": {"[1-10]": 1.26, "[11-2]": 2.19}, "highest_hop": 2, "migration_barrier_eV": {"r²SCAN": 1.4, "PBEsol": 1.35, "RPBE": 1.17}}}, {"defect": "La as an interstitial, or on a site beside an interstitial Cu atom", "not_calculated": "The learned potential put this defect's forms, and any routes that it found, over 1 eV above another's."}], "result": {"in the perfect crystal": {"carried_in_r²SCAN_by": "La in place of Cu, with one Cu vacancy", "activation_energy_eV": {"r²SCAN": 1.33, "PBEsol": 1.3, "RPBE": 1.12}}, "along [1-10]": {"carried_in_r²SCAN_by": "La in place of Cu, with one Cu vacancy", "activation_energy_eV": {"r²SCAN": 1.4, "PBEsol": 1.35, "RPBE": 1.17}}, "along [11-2]": {"carried_in_r²SCAN_by": "La in place of Cu, with one Cu vacancy", "activation_energy_eV": {"r²SCAN": 1.4, "PBEsol": 1.35, "RPBE": 1.17}}, "segregation_energy_eV_negative_if_bound": {"r²SCAN": -0.02, "PBEsol": -0.01, "RPBE": -0.02}, "easiest_top_over_the_lowest_state_in_the_perfect_crystal_eV": {"r²SCAN": 1.37, "PBEsol": 1.34, "RPBE": 1.15}, "easiest_direction_less_the_perfect_crystal_eV": {"r²SCAN": 0.07, "PBEsol": 0.05, "RPBE": 0.05}, "agreement": "In r²SCAN the activation energy is higher along the boundary. In PBEsol and RPBE the difference is within 0.05 eV of zero. They span 0.02 eV, or 29% of the largest.", "with_the_segregation_energy_counted": {"about": "That difference plus the segregation energy is the change in the activation energy of the flux of La, while it's dilute and in equilibrium with the perfect crystal. A strongly bound one soon fills its sites, and then gains less.", "easiest_direction_less_the_perfect_crystal_eV": {"r²SCAN": 0.05, "PBEsol": 0.04, "RPBE": 0.03}, "agreement": "In r²SCAN, PBEsol and RPBE the difference is within 0.05 eV of zero."}, "log10_rates": {"about": "The common logarithm of (kT/h) exp(−E/kT), per second, with that activation energy as E. The prefactor is assumed, and entropies and correlation are left out, so it may be off by a few powers of ten.", "at_100_C": {"easiest direction": {"r²SCAN": -6.0, "PBEsol": -5.3, "RPBE": -2.9, "spread": 3.1}, "perfect crystal": {"r²SCAN": -5.1, "PBEsol": -4.7, "RPBE": -2.2, "spread": 2.9}}, "at_400_C": {"easiest direction": {"r²SCAN": 2.7, "PBEsol": 3.0, "RPBE": 4.4, "spread": 1.7}, "perfect crystal": {"r²SCAN": 3.2, "PBEsol": 3.4, "RPBE": 4.8, "spread": 1.6}}}}, "structures": {"of": "La in place of Cu, with one Cu vacancy, at the boundary, relaxed in r²SCAN", "cell_A": [[7.5851, -4.3793, 0.0], [7.5851, 4.3793, 0.0], [0.0, 0.0, 24.7719]], "boundary_at_z_A": 12.39, "symbols": "Cu Cu Cu Cu Cu Cu Cu Cu Cu Cu Cu Cu Cu Cu Cu Cu Cu Cu Cu Cu Cu Cu Cu Cu Cu Cu Cu Cu Cu Cu Cu Cu Cu Cu Cu Cu Cu Cu Cu Cu Cu Cu Cu Cu Cu Cu Cu Cu Cu Cu Cu Cu Cu Cu Cu Cu Cu Cu Cu Cu Cu Cu Cu Cu Cu Cu Cu Cu Cu Cu Cu Cu Cu Cu Cu Cu Cu Cu Cu Cu Cu Cu Cu Cu Cu Cu Cu Cu Cu Cu Cu Cu Cu Cu Cu Cu Cu Cu Cu Cu Cu Cu Cu Cu Cu Cu Cu Cu Cu Cu Cu Cu Cu Cu Cu Cu Cu Cu Cu Cu Cu Cu Cu Cu Cu Cu Cu Cu Cu Cu Cu Cu Cu Cu Cu Cu Cu Cu Cu Cu Cu Cu La", "lowest_form_A": [[1.26, 0.0, 0.0], [3.79, -0.0, 0.0], [5.06, 2.19, 0.0], [5.06, -2.19, 0.0], [6.32, -0.0, 0.0], [7.58, 2.19, 0.0], [7.58, -2.19, 0.0], [8.85, 0.0, 0.0], [10.11, 2.19, 0.0], [10.11, -2.19, 0.0], [11.38, -0.0, 0.0], [13.91, -0.0, 0.0], [1.26, 1.46, 2.05], [2.52, 0.73, 4.08], [1.26, -0.0, 6.13], [1.18, 1.5, 8.1], [2.51, 0.81, 9.89], [2.51, 0.8, 14.89], [1.18, 1.5, 16.68], [1.26, -0.0, 18.64], [2.52, 0.73, 20.69], [1.26, 1.46, 22.72], [3.79, 1.46, 2.05], [5.05, 0.74, 4.1], [3.79, 0.0, 6.13], [3.85, 1.5, 8.1], [5.0, 0.74, 10.28], [5.0, 0.74, 14.49], [3.86, 1.5, 16.67], [3.79, 0.0, 18.64], [5.05, 0.74, 20.68], [3.79, 1.46, 22.73], [5.06, 3.65, 2.06], [6.33, 2.93, 4.1], [5.08, 2.21, 6.13], [5.07, 3.67, 8.23], [6.32, 2.95, 10.32], [5.05, 2.25, 12.39], [6.32, 2.95, 14.46], [5.07, 3.67, 16.54], [5.08, 2.22, 18.64], [6.33, 2.93, 20.67], [5.06, 3.65, 22.72], [5.05, -0.73, 2.05], [6.3, -1.45, 4.1], [5.03, -2.18, 6.17], [5.04, -0.72, 8.22], [6.29, -1.43, 10.32], [5.01, -2.09, 12.39], [6.29, -1.43, 14.46], [5.04, -0.72, 16.55], [5.03, -2.18, 18.6], [6.3, -1.45, 20.67], [5.05, -0.73, 22.72], [6.32, 1.46, 2.05], [7.58, 0.73, 4.11], [6.3, 0.02, 6.17], [6.33, 1.49, 8.23], [7.53, 0.76, 10.29], [6.15, 0.07, 12.38], [7.53, 0.76, 14.48], [6.33, 1.49, 16.55], [6.3, 0.02, 18.6], [7.58, 0.73, 20.66], [6.32, 1.46, 22.72], [7.58, 3.65, 2.05], [8.85, 2.92, 4.1], [7.59, 2.2, 6.17], [7.59, 3.66, 8.23], [8.84, 2.89, 10.25], [7.59, 2.28, 12.39], [8.84, 2.89, 14.53], [7.59, 3.66, 16.55], [7.59, 2.19, 18.6], [8.85, 2.92, 20.68], [7.58, 3.65, 22.72], [7.58, -0.73, 2.06], [8.84, -1.46, 4.09], [7.55, -2.17, 6.13], [7.55, -0.71, 8.23], [8.81, -1.46, 10.28], [7.56, -2.13, 12.39], [8.81, -1.46, 14.49], [7.55, -0.71, 16.54], [7.55, -2.17, 18.65], [8.84, -1.46, 20.68], [7.58, -0.73, 22.72], [8.85, 1.46, 2.06], [10.11, 0.72, 4.1], [8.84, -0.01, 6.16], [8.84, 1.43, 8.22], [10.1, 0.68, 10.3], [8.59, 0.08, 12.39], [10.1, 0.68, 14.48], [8.84, 1.42, 16.56], [8.84, -0.02, 18.61], [10.11, 0.72, 20.67], [8.85, 1.46, 22.72], [10.11, 3.65, 2.05], [11.37, 2.92, 4.1], [10.11, 2.16, 6.14], [10.1, 3.6, 8.13], [11.36, 2.89, 10.24], [10.09, 1.9, 12.39], [11.36, 2.89, 14.53], [10.1, 3.6, 16.64], [10.11, 2.16, 18.63], [11.37, 2.92, 20.68], [10.11, 3.65, 22.72], [10.11, -0.73, 2.05], [11.38, -1.46, 4.09], [10.11, -2.19, 6.12], [10.1, -0.76, 8.22], [11.39, -1.46, 10.29], [10.1, -1.64, 12.38], [11.39, -1.46, 14.48], [10.1, -0.76, 16.55], [10.11, -2.19, 18.65], [11.38, -1.46, 20.68], [10.11, -0.73, 22.72], [11.38, 1.46, 2.06], [12.64, 0.73, 4.11], [11.38, -0.01, 6.16], [11.36, 1.42, 8.21], [12.67, 0.76, 10.29], [11.61, 0.09, 12.39], [12.67, 0.76, 14.48], [11.36, 1.42, 16.56], [11.37, -0.01, 18.61], [12.64, 0.73, 20.66], [11.37, 1.46, 22.72], [13.9, 1.46, 2.05], [15.16, 0.74, 4.1], [13.91, 0.02, 6.17], [13.88, 1.49, 8.23], [15.2, 0.74, 10.29], [14.04, 0.07, 12.39], [15.19, 0.75, 14.49], [13.88, 1.49, 16.55], [13.91, 0.02, 18.6], [15.16, 0.74, 20.68], [13.9, 1.46, 22.72], [2.52, 0.14, 12.39]], "top_of_the_easiest_route_A": [[1.26, 0.0, 0.0], [3.79, 0.0, 0.0], [5.06, 2.19, 0.0], [5.06, -2.19, 0.0], [6.32, 0.0, 0.0], [7.58, 2.19, 0.0], [7.58, -2.19, 0.0], [8.85, 0.0, 0.0], [10.11, 2.19, 0.0], [10.11, -2.19, 0.0], [11.38, 0.0, 0.0], [13.91, 0.0, 0.0], [1.27, 1.46, 2.05], [2.55, 0.73, 4.08], [1.3, -0.02, 6.1], [1.21, 1.52, 7.99], [1.06, -0.06, 12.59], [2.46, 0.75, 14.51], [1.21, 1.48, 16.57], [1.22, 0.01, 18.62], [2.5, 0.74, 20.67], [1.25, 1.46, 22.72], [3.81, 1.46, 2.05], [5.08, 0.74, 4.11], [3.82, 0.0, 6.14], [3.91, 1.51, 8.13], [5.12, 0.78, 10.33], [3.79, -0.02, 12.53], [5.01, 0.75, 14.53], [3.74, 1.47, 16.57], [3.75, 0.01, 18.62], [5.03, 0.74, 20.67], [3.78, 1.46, 22.72], [5.07, 3.65, 2.06], [6.36, 2.93, 4.11], [5.13, 2.22, 6.14], [5.15, 3.67, 8.3], [4.96, 2.18, 12.44], [6.27, 2.94, 14.51], [5.01, 3.67, 16.58], [5.01, 2.2, 18.62], [6.29, 2.93, 20.67], [5.04, 3.66, 22.72], [5.06, -0.72, 2.05], [6.31, -1.45, 4.09], [5.07, -2.18, 6.2], [5.07, -0.71, 8.28], [6.32, -1.49, 10.34], [4.99, -2.17, 12.44], [6.24, -1.44, 14.49], [4.99, -0.72, 16.56], [5.01, -2.18, 18.62], [6.29, -1.45, 20.67], [5.04, -0.72, 22.72], [6.33, 1.46, 2.06], [7.6, 0.72, 4.11], [6.33, 0.01, 6.18], [6.36, 1.49, 8.25], [7.48, 0.77, 10.32], [6.26, 0.0, 12.41], [7.5, 0.75, 14.48], [6.27, 1.48, 16.57], [6.27, 0.01, 18.62], [7.55, 0.74, 20.66], [6.31, 1.46, 22.72], [7.6, 3.65, 2.05], [8.87, 2.9, 4.1], [7.62, 2.17, 6.17], [7.67, 3.63, 8.2], [8.77, 2.72, 10.31], [7.45, 2.22, 12.37], [8.78, 2.9, 14.54], [7.53, 3.66, 16.57], [7.54, 2.2, 18.62], [8.82, 2.93, 20.67], [7.57, 3.65, 22.72], [7.59, -0.73, 2.05], [8.86, -1.47, 4.09], [7.54, -2.16, 6.09], [7.57, -0.72, 8.24], [8.74, -1.21, 10.35], [7.53, -2.22, 12.39], [8.75, -1.43, 14.53], [7.52, -0.71, 16.56], [7.54, -2.18, 18.62], [8.82, -1.45, 20.67], [7.57, -0.72, 22.72], [8.86, 1.45, 2.06], [10.14, 0.7, 4.1], [8.88, -0.03, 6.18], [8.88, 1.41, 8.23], [10.12, 0.73, 10.34], [8.75, 0.07, 12.43], [10.04, 0.73, 14.5], [8.79, 1.46, 16.57], [8.8, 0.01, 18.62], [10.08, 0.74, 20.67], [8.83, 1.46, 22.72], [10.12, 3.64, 2.05], [11.39, 2.92, 4.11], [10.14, 2.13, 6.12], [10.16, 3.56, 8.1], [11.4, 2.89, 10.33], [10.04, 2.24, 12.42], [11.3, 2.92, 14.53], [10.05, 3.66, 16.57], [10.06, 2.2, 18.62], [11.34, 2.93, 20.67], [10.1, 3.65, 22.72], [10.12, -0.74, 2.05], [11.41, -1.45, 4.11], [10.16, -2.18, 6.11], [10.16, -0.77, 8.28], [11.57, -1.34, 10.35], [10.04, -2.04, 12.58], [11.34, -1.43, 14.55], [10.06, -0.72, 16.57], [10.07, -2.18, 18.62], [11.35, -1.45, 20.67], [10.1, -0.73, 22.72], [11.39, 1.46, 2.06], [12.66, 0.73, 4.13], [11.42, -0.01, 6.2], [11.41, 1.44, 8.25], [12.56, 0.81, 10.37], [11.3, 0.04, 12.44], [12.56, 0.76, 14.53], [11.31, 1.47, 16.58], [11.33, 0.01, 18.62], [12.61, 0.74, 20.67], [11.36, 1.46, 22.72], [13.91, 1.46, 2.06], [15.18, 0.73, 4.1], [13.95, 0.01, 6.19], [13.94, 1.45, 8.3], [14.76, 0.16, 10.38], [13.75, 0.02, 12.52], [15.08, 0.77, 14.55], [13.84, 1.48, 16.58], [13.86, 0.01, 18.62], [15.14, 0.74, 20.67], [13.89, 1.46, 22.72], [2.29, 0.82, 10.32]]}, "notes_on_the_results": {"doubts": ["For La in place of Cu, with one Cu vacancy, at the boundary: in this narrow cell it can travel through its periodic image, by a closed row of displaced atoms or by leaving a part of itself behind, which is no lone defect's route. Such forms, and the hops whose proposed paths do so, were set aside. "]}, "run_times": ["search for forms and paths on the learned potential PET-MAD, 17 runs (107 to 144 atoms): 2 to 2,202 s each on 8 vCPUs (AMD EPYC, Intel Xeon).", "search for forms and paths on the learned potential PET-MAD, 3 runs (143 to 145 atoms): 375 to 2,545 s each on 16 vCPUs (AMD EPYC, Intel Xeon).", "force constants on the learned potential PET-MAD, from which DFT's optimiser starts, 10 runs (143 to 144 atoms): 42 to 156 s each on 8 vCPUs (AMD EPYC, Intel Xeon).", "r²SCAN relaxations of forms, paths and saddles in the DFT code, 12 runs (143 to 144 atoms): 12 to 51 s each on one H100.", "r²SCAN single point, with a search for lower electronic states, in the DFT code, 13 runs (107 to 144 atoms): 35 to 60 s each on one H100.", "PBEsol stresses of the perfect crystal, for its lattice, in the DFT code (1 atoms): 4 s on 16 vCPUs (AMD EPYC).", "PBEsol single point, with a search for lower electronic states, in the DFT code, 6 runs (143 to 144 atoms): 25 to 42 s each on one H100.", "RPBE stresses of the perfect crystal, for its lattice, in the DFT code (1 atoms): 5 s on 16 vCPUs (AMD EPYC).", "RPBE single point, with a search for lower electronic states, in the DFT code, 6 runs (143 to 144 atoms): 26 to 35 s each on one H100.", "r²SCAN single point, with a search for lower electronic states, in the DFT code, 2 runs (108 to 144 atoms): 371 to 880 s each on 16 vCPUs (AMD EPYC).", "PBEsol single point, with a search for lower electronic states, in the DFT code (144 atoms): 567 s on 16 vCPUs (AMD EPYC).", "RPBE single point, with a search for lower electronic states, in the DFT code (144 atoms): 441 s on 16 vCPUs (AMD EPYC).", "r²SCAN relaxations of forms, paths and saddles in the DFT code, 4 runs (107 to 108 atoms): 243 to 534 s each on 8 vCPUs (AMD EPYC 9755).", "PBEsol single point, with a search for lower electronic states, in the DFT code, 4 runs (107 to 108 atoms): 311 to 814 s each on 8 vCPUs (AMD EPYC, AMD EPYC 9755).", "RPBE single point, with a search for lower electronic states, in the DFT code, 4 runs (107 to 108 atoms): 339 to 668 s each on 8 vCPUs (AMD EPYC, AMD EPYC 9755)."]}